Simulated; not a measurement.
{"formula": "Ca3Cr2Si4O14", "space_group": "C2/c", "property": "Bader charges", "method": {"name": "r²SCAN+U (U = 1 eV on Cr), with Bader's analysis of the density", "program": "our DFT code", "known_error": "In our tests on over 100 crystals, our DFT code's and VASP's mean charges of an element differed by 0.01 e in the median, and by about 0.3 e at most, in perchlorates, where our DFT code's match a calculation with all the electrons."}, "notes": ["Sites are numbered by element in the order of the structure's list, and are given only where an element's atoms differ by 0.05 e or more.", "A Bader charge is not an oxidation state: in a salt it's usually smaller, and in an alloy it also counts how the atoms share the space.", "Our own script averages the atoms' charges, and gives any maximum of the density on a bond between two like atoms of a non-metal or metalloid to those atoms.", "The remaining notes are on the crystal's structure and ground state.", "In our tests on oxides, the gap in r²SCAN with a U missed measured ones by 0.5 eV on average, and was about as often too wide as too narrow.", "r²SCAN+U can choose the wrong magnetic order, or give one to a crystal that really has none."], "structure": {"cell": {"a": 16.971, "b": 7.579, "c": 10.002, "beta": 124.21}, "sites": [["Ca", "4e", 0, 0.3356, 0.25], ["Ca", "8f", 0.2015, 0.0309, 0.4628], ["Cr", "4a", 0, 0, 0], ["Cr", "4e", 0, 0.7953, 0.25], ["Si", "8f", 0.1278, 0.3357, 0.6526], ["Si", "8f", 0.1718, 0.2934, 0.149], ["O", "8f", 0.0574, 0.4064, 0.6984], ["O", "8f", 0.0718, 0.0285, 0.7285], ["O", "8f", 0.0856, 0.1959, 0.5049], ["O", "8f", 0.0915, 0.1732, -0.0003], ["O", "8f", 0.1638, 0.4989, 0.0882], ["O", "8f", 0.1805, 0.288, 0.3161], ["O", "8f", 0.2278, 0.2755, 0.8259]], "relaxed_in": "r²SCAN+U (U = 1 eV on Cr)", "starting_structure": "a calculated one from the Materials Project"}, "values": {"mean_charges_e": {"Ca": 1.65, "Cr": 1.89, "Si": 3.31, "O": -1.57}, "charges_of_unlike_sites_e": {"O1": -1.57, "O2": -1.28, "O3": -1.57, "O4": -1.53, "O5": -1.69, "O6": -1.62, "O7": -1.7}, "mean_basin_volumes_Å3": {"Ca": 12.2, "Cr": 7.8, "Si": 2.8, "O": 14.5}}, "ground_state": {"method": "r²SCAN+U", "program": "our DFT code", "energy_above_hull_meV_per_atom": 57, "magnetic_order": "ferrimagnetic"}, "notes_on_the_results": {"notes": ["The remaining notes are on the crystal's structure and ground state.", "Its opposed Cr moments are equal, as in an antiferromagnet, and it counts as ferrimagnetic only because no symmetry relates their sites."]}, "run_times": {"this_property": ["Our DFT code, r²SCAN+U single point with Bader charges (46 atoms, 128 k-points, spin-polarised): 3.0 min on 16 vCPUs (Intel Xeon)."]}}